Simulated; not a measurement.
{"formula": "CsLiSrCl4", "space_group": "P2_1/m", "property": "electric field gradients and quadrupole couplings", "method": {"name": "r²SCAN+rVV10", "program": "dft", "known_error": "In our tests on 74 crystals, 83 quadrupole couplings of various elements lay typically 10% from the measured ones, and within 25% four times in five, though small ones can be far off."}, "notes": ["The gradients are for atoms at rest. Vzz is the tensor's principal value of largest size. A coupling is the size of eQVzz/h, for the isotope's tabulated quadrupole moment Q (Stone, IAEA, INDC(NDS)-0833, 2021). A site's number counts its element's sites in the structure's order.", "The remaining notes are on the crystal's structure and ground state.", "The gap of a halide in r²SCAN+rVV10 is typically 25 to 35% too narrow, by our tests."], "caution": "Some of these results are doubtful; see the notes after them.", "structure": {"cell": {"a": 6.636, "b": 6.883, "c": 9.343, "beta": 110.74}, "sites": [["Cs", "2e", 0.2382, 0.25, 0.4377], ["Li", "2e", 0.7099, 0.25, 0.8154], ["Sr", "2e", 0.2731, 0.25, 0.95], ["Cl", "2e", 0.9059, 0.25, 0.6584], ["Cl", "2e", 0.9265, 0.25, 0.0679], ["Cl", "4f", 0.4753, -0.005, 0.7878]], "relaxed_in": "r²SCAN+rVV10", "starting_structure": "a calculated one from the Alexandria database"}, "values": {"sites": {"Cs": {"Vzz_1e21_V_per_m2": -5.35, "asymmetry": 0.78, "isotope": "133Cs", "quadrupole_coupling_size_MHz": 0.443, "highest_NQR_line_MHz": 0.089}, "Li": {"Vzz_1e21_V_per_m2": -0.036, "asymmetry": 0.22, "isotope": "7Li", "quadrupole_coupling_size_MHz": 0.035, "highest_NQR_line_MHz": 0.017}, "Sr": {"Vzz_1e21_V_per_m2": 4.29, "asymmetry": 0.84, "isotope": "87Sr", "quadrupole_coupling_size_MHz": 31.6, "highest_NQR_line_MHz": 4.95}, "Cl1": {"Vzz_1e21_V_per_m2": -1.68, "asymmetry": 0.17, "Vzz_axis": "along b", "isotope": "35Cl", "quadrupole_coupling_size_MHz": 3.32, "highest_NQR_line_MHz": 1.67}, "Cl2": {"Vzz_1e21_V_per_m2": -0.153, "asymmetry": 0.65, "Vzz_axis": "at 42° to its shortest bond (to Li)", "isotope": "35Cl", "quadrupole_coupling_size_MHz": 0.303, "highest_NQR_line_MHz": 0.162}, "Cl3": {"Vzz_1e21_V_per_m2": -1.98, "asymmetry": 0.41, "Vzz_axis": "at 17° to its shortest bond (to Li)", "isotope": "35Cl", "quadrupole_coupling_size_MHz": 3.92, "highest_NQR_line_MHz": 2.01}}}, "ground_state": {"method": "r²SCAN+rVV10", "program": "dft", "energy_above_hull_meV_per_atom": 28, "magnetic_order": "none"}, "notes_on_the_results": {"notes": ["By Löwdin's projections, Cl1's p orbital along the axis of Vzz holds 1.86 electrons, and the two across it 1.85 each on average; Cl2's p orbital along the axis of Vzz holds 1.85 electrons, and the two across it 1.86 each on average; Cl3's p orbital along the axis of Vzz holds 1.88 electrons, and the two across it 1.83 each on average. These counts move charge from anions to cations, so they compare only between sites with like neighbours, and to about 0.03 electron. In our tests an imbalance of under 0.2 electron followed the gradient poorly.", "Where the asymmetry is near 1, Vzz's sign and axis say little."]}, "run_times": {"this_property": ["r²SCAN+rVV10 single point with electric field gradients (14 atoms, 96 k-points): 9 s on 16 vCPUs (Intel Xeon).", "r²SCAN+rVV10 single point (14 atoms, 96 k-points): 12 s on 16 vCPUs (Intel Xeon).", "Together these used 5.6 vCPU-minutes."]}}